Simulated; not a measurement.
{"formula": "CoCrPaO6", "space_group": "P-1", "property": "relaxed structure and formation energy", "method": {"name": "r²SCAN+U (U = 2.3 eV on Co and 1 eV on Cr)", "program": "dft", "known_error": "On oxides and halides with a U in our tests, it missed measured formation enthalpies by 0.03 eV per atom and volumes by 1% on average."}, "notes": ["A learned potential took the relaxation's first steps, and DFT finished it. No distortion of lower symmetry was looked for, except any that an order of spins or orbitals brings, so the crystal may be unstable against one.", "The values with spin–orbit coupling rest on a further run, with no atom moved and the spins started along c. All the others leave it out. With Pa to Cm we haven't tested the coupling's effect on the formation energy against measurement, and it can differ much between functionals and between programs.", "The hull is built from a list of measured and predicted phases of these elements, in the same method. Most of those were relaxed by a learned potential and then loosely by DFT, which in a few left the potential's cell as it was.", "The energies of the metals with a U, and of O₂, F₂ and Cl₂, each have a shift that is fitted to measured formation enthalpies.", "A label such as Co1 counts that element's sites, in the structure's order.", "Our list of phases has no other structure of this formula, so none was compared.", "Few compounds of Pa have been made, so a missing competing phase is likelier than usual.", "Protactinium has no stable isotope, so this crystal is radioactive.", "In our tests on oxides, the gap in r²SCAN with a U missed measured ones by 0.5 eV on average, and was about as often too wide as too narrow.", "r²SCAN+U can choose the wrong magnetic order, or give one to a crystal that really has none.", "With a U, an order of the d orbitals can distort a crystal far more than it really does."], "caution": "Some of these results are doubtful; see the notes after them.", "values": {"formation_energy_eV_per_atom": -2.407, "energy_above_hull_meV_per_atom": 169, "band_gap_eV": 1.05, "gap_is_direct": false, "least_direct_gap_eV": 1.1, "density_g_per_cm3": 6.59, "volume_Å3_per_atom": 12.26, "magnetic_order": "ferromagnetic", "kind_of_order_is_decided_in_this_method": false, "net_moment_μB_per_formula_unit": 4.0, "formation_energy_with_spin_orbit_eV_per_atom": -2.417, "band_gap_with_spin_orbit_eV": 1.03, "dimensions_of_bonding": 3, "is_polar": false, "nearest_neighbours_Å": {"Cr–O": 1.62, "Co–O": 1.99, "Pa–O": 2.02}, "neighbours": {"Co1": "6 O (2 at 2.02, 2 at 2.08 and 2 at 2.23 Å) [CoO₆ octahedron, uneven bonds, angles 73 to 107°]", "Co2": "6 O (2 at 1.99, 2 at 2.02 and 2 at 2.16 Å) [CoO₆ octahedron, angles 80 to 100°]", "Cr": "5 O at 1.62 to 1.89 Å", "Pa": "8 O at 2.02 to 2.76 Å [2 more O at 3.29 to 3.32 Å]", "O1": "1 Cr at 1.62 Å, 1 Co at 2.23 Å (Cr–O–Co 174°) and 1 Pa at 2.76 Å", "O2": "1 Co at 1.99 Å and 2 Pa at 2.02 and 2.64 Å", "O3, O4 and O5": "1 Cr at 1.81 to 1.89 Å, 1 Co at 2.02 to 2.16 Å and 1 Pa at 2.16 to 2.29 Å", "O6": "1 Cr at 1.84 Å, 1 Co at 2.02 Å (Cr–O–Co 124°) and 2 Pa at 2.31 and 2.57 Å"}, "shortest_distances_of_other_pairs_Å": {"Co–Cr": 2.95, "Cr–Pa": 3.25, "Co–Pa": 3.38, "Pa–Pa": 3.94}, "lowest_mixture_of_other_formulas": [{"formula": "Pa2O5", "space_group": "R-3m", "share_of_atoms": 0.389, "formation_energy_eV_per_atom": -3.954, "structure_is_from": "our own calculations"}, {"formula": "CrO2", "space_group": "P4_2/mnm", "share_of_atoms": 0.25, "formation_energy_eV_per_atom": -2.077, "structure_is_from": "the Materials Project"}, {"formula": "Co3O4", "space_group": "Fd-3m", "share_of_atoms": 0.194, "formation_energy_eV_per_atom": -1.309, "structure_is_from": "the Materials Project"}, {"formula": "CoCrO4", "space_group": "Cmcm", "share_of_atoms": 0.167, "formation_energy_eV_per_atom": -1.587, "structure_is_from": "the Materials Project"}], "energy_above_that_mixture_meV_per_atom": 169}, "structure": {"cell": {"a": 5.08, "b": 5.466, "c": 8.931, "alpha": 94.44, "beta": 101.85, "gamma": 112.57}, "sites": [["Co", "1a", 0, 0, 0], ["Co", "1h", 0.5, 0.5, 0.5], ["Cr", "2i", 0.0258, 0.6395, 0.2265], ["Pa", "2i", 0.283, 0.9424, 0.6649], ["O", "2i", 0.0011, 0.6406, 0.8636], ["O", "2i", 0.1518, 0.1525, 0.4189], ["O", "2i", 0.2177, 0.2064, 0.8532], ["O", "2i", 0.246, 0.53, 0.6622], ["O", "2i", 0.3056, 0.9229, 0.1601], ["O", "2i", 0.3257, 0.7447, 0.4046]], "relaxed_in": "r²SCAN+U (U = 2.3 eV on Co and 1 eV on Cr)", "before_relaxation": {"source": "a calculated one from the Alexandria database", "space_group": "P-31c", "cell": {"a": 5.349, "c": 8.622}, "sites": [["Co", "2b", 0, 0, 0], ["Cr", "2c", "1/3", "2/3", 0.25], ["Pa", "2d", "2/3", "1/3", 0.25], ["O", "12i", 0.0337, 0.3598, 0.1282]]}}, "notes_on_the_results": {"notes": ["The crystal's relaxation began in space group P-31c with 18 atoms in the primitive cell, and didn't keep that symmetry.", "Through its 6 O, Co1 shares edges with 2 Cr and 2 Pa, and corners with 2 Cr and 2 Pa. Through its 6 O, Co2 shares edges with 4 Pa, and corners with 4 Cr and 2 Pa. Through its 5 O, Cr shares edges with 1 Co and 2 Pa, and corners with 3 Co and 2 Pa. Through its 8 O, Pa shares edges with 3 Co, 2 Cr and 2 Pa, and corners with 2 Co and 2 Cr.", "The formation energy is relative to Co's fitted energy, Cr's fitted energy, tetragonal Pa and O₂'s fitted energy.", "The magnetic order is undecided, since an order that lay near or below parallel spins in rougher runs has no final run on this structure.", "Occupations of the d shells' natural orbitals, out of 1 for each spin, with U = 2.3 eV on Co and 1 eV on Cr: Co2, majority 1.00, 0.99 × 2, 0.98, 0.97 and minority 0.98, 0.97, 0.16, 0.11, 0.04; Co1, majority 1.00, 0.99 × 3, 0.98 and minority 0.99, 0.98, 0.17, 0.08, 0.03; Cr, majority 0.97, 0.46 × 2, 0.41, 0.39 and minority 0.38, 0.35, 0.34, 0.31, 0.18.", "The electrons with a U may settle in several states, and this is the lowest that a search found in this cell. The orbitals with a U have less symmetry than the starting structure, and the atoms were free to follow.", "The band gap is indirect, from Γ to a point near k = (0.3, 0.11, 0). Both edges of the gap belong to the majority spin. The least direct gap within one spin lies at Γ. Here k is in the reciprocal axes of the conventional cell."]}, "run_times": {"relaxation_and_ground_state": ["The learned potential PET-OMat, first guess at the structure, which DFT may not use (18 atoms): 8 s on 4 vCPUs (Intel Xeon).", "r²SCAN+U single point, 21 runs (18 atoms): from 43 s (32 k-points, light settings) to 4.4 min (48 k-points, spin-polarised) on 4 vCPUs (Intel Xeon), summing to 38 min.", "r²SCAN+U single point, 56 runs (spin-polarised): from 12 s (18 atoms, 80 k-points, light settings) to 18 min (36 atoms, 240 k-points) on 16 vCPUs, summing to 1.9 h.", "r²SCAN+U search for the lowest filling of the orbitals, 4 runs (spin-polarised, light settings): from 3.3 min (18 atoms, 18 k-points) to 22 min (36 atoms, 8 k-points) on 4 vCPUs (Intel Xeon), summing to 36 min.", "r²SCAN+U relaxation, 15 runs (spin-polarised): from 1.7 min (18 atoms, 96 k-points, 4 steps) to 77 min (36 atoms, 48 k-points, 38 steps) on 16 vCPUs, summing to 3.8 h.", "r²SCAN+U single point with band energies, 3 runs (18 atoms, spin-polarised): from 41 s (32 k-points, bands at 16 k-points) to 2.8 min (196 k-points, bands at 30 k-points) on 16 vCPUs (Intel Xeon), summing to 5.5 min.", "r²SCAN+U+SOC single point with band energies (18 atoms, 32 k-points, bands at 16 k-points): 3.5 min on 16 vCPUs (Intel Xeon).", "Together these used 98 vCPU-hours."]}}